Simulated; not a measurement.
{"what": "The passage of one Re atom through monolayer 1T-SnS₂ with two S vacancies, one in each face and as close as they can be.", "series": ["Metals through monolayer 1T-SnS₂ with two S vacancies, one in each face and as close as they can be (the metal changes)", "Re through openings in monolayer 1T-SnS₂ (the opening changes)", "Re through sheets with two chalcogen vacancies, one in each face and as close as they can be (the sheet changes)"], "method": "Plane-wave PAW DFT in our DFT code, with a smooth cutoff about 420 eV, Gaussian smearing of 0.01 eV, a dipole correction and a search for lower electronic states at each minimum and top. Structures, and every value that names no other method, are from r²SCAN+rVV10 on Γ alone, at its own lattice constant. The values of HSE06+rVV10, rev-vdW-DF2, RPBE are single points at those structures, and not their own minima or saddles. HSE06's rVV10 has our DFT code's own fitted damping. RPBE has no dispersion. Each value under energies includes the change that r²SCAN+rVV10 gave on a Γ-centred 3×3 k-mesh. The periodic cell is neutral, with one guest, and the sheet free-standing, with no substrate, metal film or field. Energies are static, with no zero-point or thermal terms, and with collinear spin and no spin–orbit coupling.", "search": "The learned potential PET-MAD-S 1.6 proposed the structures: it dropped the atom on up to ten spots of each face (or of one, where they're alike) and put it at 16 random places in the sheet, all within 3.4 Å of the defect's middle, and relaxed 15 ways through, of which 3 had their minima relaxed in DFT. The minima and tops given here were then relaxed in r²SCAN+rVV10, with every atom free and the cell fixed, the tops by a climbing elastic band. The atom was also dropped into the widest channel in r²SCAN+rVV10 itself. The path is the lowest over all those hops, which may be joined through copies by symmetry. Hops that looked far lower than the highest weren't climbed. No path was tried on which the atom stays behind in place of one of the sheet's, so a lower route may exist.", "lab_check": "The barriers are unchecked, as we found no measured one for a metal's passage through a known opening. Against related measurements, mostly on supported sheets or bulk crystals, r²SCAN+rVV10 missed two of our marks. Taking a top under the free atom's energy plus 0.3 eV as passable, it gave 4 of 5 reported outcomes (3 of them inferred with DFT's help), but not the only one that was blocked, Au at bilayer silica. For K on graphene it gave a binding 46% (0.46 eV) stronger, and a height just over 7% lower, than those on graphite, against marks of 25% and 7%. It met our marks on 6 bond lengths in graphene's holes (1.2% off on average; 4 are EXAFS fits of N-doped carbon powders) and on adatoms' sites and magnetism (5 of 6 right, but not Co's site).", "known_errors": "The search can miss a lower path or minimum. A second one, with other random starts and twice the effort, moved 5 of 58 random cases' barriers by over 0.1 eV: one down by 0.4 eV (53%), and four up by 8 to 14%. Another learned potential led DFT to a barrier over 0.1 eV lower in 2 of 27 (by 4 to 5%), and to such a deeper minimum in 1 of 28 (by 7% of its binding). Cells about twice as large moved 10 barriers by 0.05 eV on average (1.5% of their mean, but 45% of the smallest), and their binding energies by up to 7%, though the cases that depend most on the k-mesh weren't among them. In 4 cases VASP, on the same structures, differed by up to 0.02 eV in the barrier (at most 8%) and up to 0.13 eV in the binding energy (29% of that one).", "definitions": "A minimum counts if the guest has pulled none of the sheet's atoms from its place and lies within 4.2 Å of the defect's axis, or else only where no other was found. A landing is the lowest such one that an atom dropped from that side relaxed into, which can lie within the sheet, or at which the proposed paths stopped at over 2.0 Å from the middle on that side, if the way from there has the same top. A barrier is the path's top over that landing, so it leaves out the energy to get away again afterwards. The binding energy is the free atom's and the empty sheet's, less that of the deepest minimum that counts, which needn't lie on the path. A height is over the sheet's middle plane, as that lies about the atom. The solid metal is hcp Re. An atom is out of its place if it has lost over half of its bonds or, except at a landing, if the guest has taken its site. Such exchanges weren't searched for, and can lie much deeper.", "doubts": ["Some of these results are doubtful; see the notes after them."], "empty_sheet": {"cell": "Sn16S30", "unstrained_lattice_constant_A": 3.655, "faces_are_alike": true, "widest_straight_channel_radius_to_the_nuclei_A": 2.09, "cell_moment_muB": {"r²SCAN+rVV10": 0.0, "HSE06+rVV10": 0.0, "rev-vdW-DF2": 0.0, "RPBE": 0.0}, "highest_filled_and_lowest_empty_level_from_the_upper_vacuum_eV": {"r²SCAN+rVV10": [-6.17, -5.03], "HSE06+rVV10": [-6.42, -4.85]}, "about": "This is the lowest form that was found from starts near the plain cut. One whose atoms have hopped to other sites could be lower.", "largest_move_as_the_opening_relaxed_A": 0.64}, "free_atom_moment_muB": {"r²SCAN+rVV10": 5.0, "HSE06+rVV10": 5.0, "rev-vdW-DF2": 5.0, "RPBE": 5.0}, "energies": {"barrier_from_above_eV": {"r²SCAN+rVV10": 2.01, "HSE06+rVV10": 2.21, "rev-vdW-DF2": 1.66, "RPBE": 1.55}, "binding_energy_eV": {"r²SCAN+rVV10": 6.39, "HSE06+rVV10": 6.11, "rev-vdW-DF2": 6.47, "RPBE": 5.42}, "top_over_the_free_atom_eV": {"r²SCAN+rVV10": -4.38, "HSE06+rVV10": -3.9, "rev-vdW-DF2": -4.81, "RPBE": -3.86}, "deepest_minimum_over_the_solid_metal_eV": {"r²SCAN+rVV10": 1.57}, "top_over_the_solid_metal_eV": {"r²SCAN+rVV10": 3.58}, "deepest_minimum_over_an_adatom_on_the_perfect_sheet_eV": {"r²SCAN+rVV10": -1.67, "HSE06+rVV10": -2.08, "rev-vdW-DF2": -0.94, "RPBE": -0.96}, "top_over_an_adatom_on_the_perfect_sheet_eV": {"r²SCAN+rVV10": 0.33, "HSE06+rVV10": 0.13, "rev-vdW-DF2": 0.72, "RPBE": 0.59}}, "agreement": {"barrier_from_above": "The 4 functionals span 0.66 eV (33% of r²SCAN+rVV10's value), and agree on the sign.", "binding_energy": "The 4 functionals span 1.05 eV (16% of r²SCAN+rVV10's value), and agree on the sign.", "top_over_the_free_atom": "The 4 functionals span 0.95 eV (22% of r²SCAN+rVV10's value), and agree on the sign."}, "rates": {"about": "log₁₀ of the passages a second of an atom at the upper landing, by Arrhenius's law with an assumed, and not calculated, attempt frequency of 10¹³ per second. It leaves out getting away on the far side, and the atom's leaving by easier ways.", "at_100_C": {"r²SCAN+rVV10": -14.1, "HSE06+rVV10": -16.8, "rev-vdW-DF2": -9.4, "RPBE": -7.9, "spread_in_decades": 8.9}, "at_400_C": {"r²SCAN+rVV10": -2.0, "HSE06+rVV10": -3.5, "rev-vdW-DF2": 0.6, "RPBE": 1.4, "spread_in_decades": 4.9}}, "landing_from_above": {"height_A": 1.08, "nearest_neighbours_A": {"S": [2.21, 2.21], "Sn": [2.54, 2.7, 2.7]}, "guest_hirshfeld_moment_muB": 0.58, "guest_bader_charge_e": 0.45, "sheet_bonds_opened": ["S–Sn from 2.44 to 3.27 Å", "S–Sn from 2.51 to 3.27 Å"], "sheet_bonds_made": ["S–Sn from 2.97 to 2.44 Å"], "largest_move_of_a_sheet_atom_A": 1.03, "cell_moment_muB": {"r²SCAN+rVV10": 1.0, "HSE06+rVV10": 1.0, "rev-vdW-DF2": 1.0, "RPBE": 1.0}, "highest_filled_and_lowest_empty_level_from_the_upper_vacuum_eV": {"r²SCAN+rVV10": [-6.05, -5.29], "HSE06+rVV10": [-6.27, -5.04]}}, "top_of_the_path": {"height_A": -0.89, "nearest_neighbours_A": {"S": [2.22, 2.28], "Sn": [2.73, 2.91, 2.93]}, "guest_hirshfeld_moment_muB": 0.62, "guest_bader_charge_e": 0.41, "sheet_bonds_opened": ["S–Sn from 2.63 to 3.56 Å"], "largest_move_of_a_sheet_atom_A": 1.24, "cell_moment_muB": {"r²SCAN+rVV10": 1.0, "HSE06+rVV10": 3.0, "rev-vdW-DF2": 1.0, "RPBE": 1.0}, "highest_filled_and_lowest_empty_level_from_the_upper_vacuum_eV": {"r²SCAN+rVV10": [-5.83, -5.21], "HSE06+rVV10": [-5.93, -5.09]}, "energy_of_bending_the_sheet_alone_eV": 3.05}, "path": {"about": "From above to below, in r²SCAN+rVV10, without the finer mesh. Energies count from the landing from above, and the images' include the smearing's entropy.", "steps": [{"minimum_eV": 0.0, "height_A": 1.08, "nearest_neighbours_A": {"S": [2.21, 2.21], "Sn": [2.54, 2.7, 2.7]}}, {"hop": "climbed", "top_eV": 0.19, "images_height_A": [1.08, 1.09, 1.09, 1.08, 1.06], "images_eV": [0.0, 0.01, 0.07, 0.19, 0.18], "images_cell_moment_muB": [1.0, 1.0, 1.0, 1.0, 1.0]}, {"minimum_eV": 0.18, "height_A": 1.06, "nearest_neighbours_A": {"S": [2.24, 2.24], "Sn": [2.52, 2.65, 2.65]}}, {"hop": "climbed", "top_eV": 1.35, "images_height_A": [1.06, 1.12, 1.12, 0.9, 0.84, 0.92, 1.08, 1.25], "images_eV": [0.18, 0.8, 1.23, 1.35, 1.13, 0.98, 0.79, 0.46], "images_cell_moment_muB": [1.0, 1.0, 1.0, 1.0, 1.0, 1.0, 1.0, 1.0]}, {"minimum_eV": 0.46, "height_A": 1.25, "nearest_neighbours_A": {"S": [2.17, 2.25, 2.29], "Sn": [2.68, 2.72]}}, {"hop": "climbed", "top_eV": 1.34, "images_height_A": [1.25, 1.02, 0.69, 0.18, -0.18, -0.41], "images_eV": [0.46, 0.71, 1.04, 1.34, 0.87, 0.35], "images_cell_moment_muB": [1.0, 1.0, 1.0, 1.0, 1.0, 1.0]}, {"minimum_eV": 0.35, "height_A": -0.41, "nearest_neighbours_A": {"S": [2.28, 2.33, 2.4], "Sn": [2.77, 2.86, 2.89]}}, {"hop": "climbed", "top_eV": 2.06, "images_height_A": [-0.41, -0.5, -0.57, -0.89, -0.95, -1.0, -1.09, -1.06, -1.27], "images_eV": [0.35, 0.91, 1.83, 2.06, 1.84, 1.38, 0.49, 0.42, 0.5], "images_cell_moment_muB": [1.0, 1.0, 3.0, 1.0, 1.0, 1.0, 1.0, 1.0, 1.0], "its_dips_relaxed": [{"minimum_eV": 0.33, "height_A": -1.34, "nearest_neighbours_A": {"S": [2.21, 2.22, 2.25], "Sn": [2.7, 2.72, 3.0]}}]}, {"minimum_eV": 0.5, "height_A": -1.27, "nearest_neighbours_A": {"S": [2.23, 2.23, 2.29], "Sn": [2.7, 2.7, 2.87]}}, {"hop": "climbed", "top_eV": 1.84, "images_height_A": [-1.27, -1.27, -1.16, -1.07, -1.06], "images_eV": [0.5, 0.67, 1.84, 0.47, 0.18], "images_cell_moment_muB": [1.0, 1.0, 1.0, 1.0, 1.0]}, {"minimum_eV": 0.18, "height_A": -1.06, "nearest_neighbours_A": {"S": [2.24, 2.24], "Sn": [2.52, 2.65, 2.65]}}, {"hop": "a copy of another by symmetry", "top_eV": 0.19, "images_height_A": [-1.06, -1.08, -1.09, -1.09, -1.08], "images_eV": [0.18, 0.19, 0.07, 0.01, 0.0], "images_cell_moment_muB": [1.0, 1.0, 1.0, 1.0, 1.0]}, {"minimum_eV": 0.0, "height_A": -1.08, "nearest_neighbours_A": {"S": [2.21, 2.21], "Sn": [2.54, 2.7, 2.7]}}], "crosses_this_far_from_the_axis_A": 1.0, "higher_paths_tops_eV": [2.13, 2.65]}, "structures": {"about": "Cartesian positions in Å, from r²SCAN+rVV10, of the guest and of 24 of the sheet's atoms about its way.", "cell": [[14.62, 0.0, 0.0], [-7.31, 12.662, 0.0], [0.0, 0.0, 17.0]], "empty": ["Sn -0.93 1.43 -0.62", "S -0.83 3.43 1.08", "S -2.94 2.68 -1.66", "Sn 2.73 -4.71 0.12", "Sn 0.93 -1.43 0.62", "S 2.94 -2.68 1.66", "S 0.83 -3.43 -1.08", "Sn 2.96 1.70 -0.58", "S 4.48 0.63 1.28", "S 2.75 -0.53 -1.54", "Sn 0.91 4.70 -0.26", "S 2.71 3.53 1.17", "S 1.10 2.77 -1.89", "Sn 4.54 -1.55 -0.04", "S 4.50 -3.69 -1.45", "S 4.83 2.78 -1.72", "Sn -4.54 1.55 0.04", "S -2.75 0.53 1.54", "S -4.48 -0.63 -1.28", "Sn -0.91 -4.70 0.26", "S 0.95 -5.84 1.61", "Sn -2.96 -1.70 0.58", "S -1.10 -2.77 1.89", "S -2.71 -3.53 -1.17"], "landing_from_above": ["Re -1.18 -0.68 1.06", "Sn -0.79 1.69 -0.18", "S -0.87 3.66 1.42", "S -2.78 2.61 -1.43", "Sn 2.76 -4.75 0.02", "Sn 1.06 -1.53 -0.18", "S 2.74 -2.58 1.42", "S 0.87 -3.71 -1.43", "Sn 2.67 1.54 0.33", "S 4.76 0.40 1.58", "S 2.82 -0.58 -1.59", "Sn 0.94 4.75 -0.04", "S 2.73 3.92 1.58", "S 0.91 2.73 -1.59", "Sn 4.58 -1.56 -0.04", "S 4.54 -3.70 -1.49", "S 4.47 2.58 -1.26", "Sn -4.58 1.60 0.08", "S -2.78 0.62 1.85", "S -4.66 -0.44 -1.62", "Sn -0.90 -4.77 0.08", "S 0.96 -5.79 1.52", "Sn -2.95 -1.70 -0.45", "S -0.85 -2.72 1.85", "S -2.71 -3.81 -1.62"], "top_of_the_path": ["Re 1.03 -0.79 -0.93", "Sn -0.82 1.43 -0.62", "S -0.84 3.39 1.07", "S -2.83 2.57 -1.70", "Sn 2.75 -4.66 0.03", "Sn 1.05 -1.05 1.80", "S 3.01 -2.77 1.73", "S 0.74 -3.04 -1.14", "Sn 2.67 1.55 -0.26", "S 4.52 0.53 1.38", "S 3.03 -0.77 -1.87", "Sn 0.90 4.69 -0.28", "S 2.66 3.62 1.26", "S 0.96 2.82 -1.95", "Sn 4.61 -1.60 0.06", "S 4.57 -3.66 -1.47", "S 4.57 2.61 -1.57", "Sn -4.56 1.54 -0.04", "S -2.68 0.56 1.44", "S -4.48 -0.65 -1.32", "Sn -0.95 -4.63 0.20", "S 0.94 -5.78 1.44", "Sn -2.92 -1.68 0.53", "S -1.09 -2.70 1.92", "S -2.74 -3.50 -1.22"]}, "notes_on_the_results": {"doubts": ["The top is a crossing of two electronic states, and not a smooth saddle. Other functionals would put that crossing elsewhere, so their single points there are probably too low."]}, "run_times": ["relaxation with r²SCAN+rVV10 in our DFT code (3 atoms): 7 s on 8 vCPUs (AMD EPYC).", "starting structures, relaxed by the learned potential PET-MAD-S 1.6 (46 atoms): 40 s on 4 vCPUs (AMD EPYC).", "r²SCAN+rVV10 relaxations in our DFT code, with searches for lower electronic states, 30 runs (46 to 47 atoms): 23 to 428 s each on 16 vCPUs (AMD EPYC, Intel Xeon).", "a search for resting places and paths, by the learned potential PET-MAD-S 1.6 (47 atoms): 1,100 s on 8 vCPUs (Intel Xeon).", "r²SCAN+rVV10 climbing elastic band in our DFT code, with a search for lower electronic states at its top, 10 runs (47 atoms): 397 to 1,543 s each on 16 vCPUs (AMD EPYC, Intel Xeon).", "single points in our DFT code, with searches for lower electronic states, by r²SCAN+rVV10, rev-vdW-DF2, RPBE, 4 runs (1 to 47 atoms): 47 to 587 s each on 16 vCPUs (AMD EPYC, Intel Xeon).", "HSE06+rVV10 single point in our DFT code, started from r²SCAN+rVV10's, with searches for lower electronic states, 2 runs (47 atoms): 25 to 36 s each on one H100.", "single points in our DFT code, with searches for lower electronic states, by r²SCAN+rVV10 (46 atoms): 61 s on 16 vCPUs (AMD EPYC).", "HSE06+rVV10 single point in our DFT code, started from r²SCAN+rVV10's, with searches for lower electronic states, 2 runs (1 to 46 atoms): 14 to 18 s each on one H200.", "r²SCAN+rVV10 relaxation of the solid metal in our DFT code (2 atoms): 32 s on 8 vCPUs (AMD EPYC)."]}